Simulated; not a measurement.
{"formula": "MnFe", "space_group": "Pmmn", "property": "magnetic ground state among collinear orders", "method": {"name": "r²SCAN", "program": "dft", "known_error": "On metals of V to Ni other than oxides and halides in our tests, it told rightly whether a magnet has a net moment or is an antiferromagnet in 82 of 96, made strong magnets' net moments 14% too large on average, and gave moments to 13 of 22 that have no magnetic order. Its competing phases and elements may have used any of our builds. Put on one zero, their energies agreed within 0.13 meV per atom in nine of ten, but about one magnetic run in fifty ended in another state."}, "notes": ["The moments are spins alone, and a site's is that within a sphere whose radius is about 0.4 of its atom's shortest bond.", "r²SCAN puts the magnetic metals Cr, Fe and Co too low in energy beside many of their compounds, so one that has been made can seem unstable, most of all where that element is among its competing phases.", "Plain r²SCAN's moments in the antiferromagnetic metals that we tested were about right where the measured ones are large, but 1 to 2 μB too high where those are about 2 μB or less. Plain r²SCAN also gives moments, small or large, to many metals that have no magnetic order.", "r²SCAN's large moments on Mn made several metals' volumes over 5% too large in our tests."], "caution": "Some of these results are doubtful; see the notes after them.", "values": {"magnetic_order": "antiferromagnetic", "kind_of_order_is_decided_in_this_method": true, "net_moment_μB_per_formula_unit": 0.0, "site_moments_μB": {"Mn": [3.31, -3.31], "Fe": [2.76, -2.76]}, "list_of_orders": [{"order": "the ground state's order (spins opposed in none of the Fe–Fe pairs at 2.50 Å, all of the Mn–Mn pairs at 2.50 Å and all of the Fe–Mn pairs at 2.53 Å)", "energy_meV_per_magnetic_atom": -176}, {"order": "parallel spins", "energy_meV_per_magnetic_atom": 0}, {"order": "spins opposed in all of the Fe–Fe pairs at 2.50 Å, all of the Mn–Mn pairs at 2.50 Å and none of the Fe–Mn pairs at 2.53 Å (1.8 μB on Fe)", "energy_meV_per_magnetic_atom": 34}, {"order": "Fe opposed to Mn (spins opposed in none of the Fe–Fe pairs at 2.50 Å, none of the Mn–Mn pairs at 2.50 Å and all of the Fe–Mn pairs at 2.53 Å)", "energy_meV_per_magnetic_atom": 89}]}, "structure": {"origin_choice": 2, "cell": {"a": 3.023, "b": 3.972, "c": 4.188}, "sites": [["Mn", "2a", 0.25, 0.25, 0.02], ["Fe", "2b", 0.25, 0.75, 0.4942]], "relaxed_in": "r²SCAN", "starting_structure": "a calculated one from the Alexandria database"}, "ground_state": {"method": "r²SCAN", "program": "dft", "energy_above_hull_meV_per_atom": 48}, "notes_on_the_results": {"notes": ["By their coarse meshes of k-points, the list's energies can be several meV off.", "The crystal's relaxation moved far from the starting structure.", "Spins are opposed in all of the Mn–Mn pairs at 2.50 Å and in all of the Fe–Mn pairs at 2.53 Å.", "This is the lowest state found from 32 collinear starts. The list's distances and energies, per Mn or Fe atom, are from rougher runs with fewer k-points, on one structure close to the final one. With the two compared states relaxed and with the full k-points, this state lies 139 meV per Mn or Fe atom below parallel spins. The list leaves out further states, from +152 up."]}}